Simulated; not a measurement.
{"formula": "Mg30ZnFeO32", "space_group": "P4/mmm", "property": "orbital make-up of the electronic states", "method": {"name": "r²SCAN+U (U = 2.5 eV on Fe), with Löwdin's projections of the states", "program": "our DFT code", "known_error": "In our tests on eleven compounds of Cr to Ni, VASP's U, which acts on other orbitals than our DFT code's, gave the d states 1 to 9 points more of the valence edge, in one made the lowest empty state another band's, and moved the d states' centre up by up to 0.4 eV and the anion's p down by up to 0.6 in the five where those were compared, while another choice of orbitals often changes a share by 10 to 60% of itself."}, "notes": ["Our DFT code projects the states on free atoms' orbitals, made orthogonal by Löwdin's method, and our own script averages over energy, so counts and shares are approximate.", "A shell's centre is the mean energy of the middle 80% of its filled states, over all its element's atoms, and its marks are the means around their 10% and 90% points. Its count includes its share of the bonds, so a formally empty shell has one too.", "What a shell has below the lowest energy that is counted, as in the 2s bands of N, O and F, is left out, so its count can be short.", "In our tests against measurement (in arXiv:1505.05245 and arXiv:2007.11150), r²SCAN put the d states of Zn and Cd 1.6 to 3.2 eV too high.", "Energies are from the valence-band top, and states are counted down to −12 eV, or −17 for Zn 3d. A shell may have gaps between its marks, so its centre is a mean and needn't be a level. Weight in a distant band can pull a mark far out, and the centre too.", "The U lowers the filled states of the shell that it acts on and raises the empty ones, so these figures depend on its size.", "The shares of the highest filled and the lowest empty state are means over any states that are degenerate with them. Those within 0.3 eV can differ, since a flatter band nearby can outweigh that state.", "The rest of the states lies in shells that aren't named, such as most elements' outer s, or in no orbital, as between the atoms. Most metals' empty p shells aren't projected on, so their neighbours' counts and shares take in part of that weight.", "The remaining notes are on the crystal's structure and ground state.", "In our tests on oxides, the gap in r²SCAN with a U missed measured ones by 0.5 eV on average, and was about as often too wide as too narrow.", "r²SCAN+U can choose the wrong magnetic order, or give one to a crystal that really has none."], "caution": "The crystal's structure or ground state is in some doubt; see the notes after the results.", "values": {"filled_shells": {"Zn 3d": {"electrons_per_atom": 9.9, "centre_eV": -6.0, "lower_mark_eV": -6.6, "upper_mark_eV": -3.6}, "Fe 3d": {"electrons_per_atom": 6.2, "centre_eV": -3.4, "lower_mark_eV": -6.1, "upper_mark_eV": -0.3}, "O 2p": {"electrons_per_atom": 5.5, "centre_eV": -3.86, "lower_mark_eV": -5.9, "upper_mark_eV": -2.5}}, "shares_within_0.3_eV_of_the_valence_band_top_percent": {"Fe 3d": 86, "O 2p": 12, "the rest": 1}, "shares_within_0.3_eV_of_the_conduction_band_bottom_percent": {"Fe 3d": 91, "O 2p": 5, "the rest": 4}, "shares_of_the_highest_filled_state_percent": {"Fe 3d": 86, "O 2p": 13, "the rest": 1}, "shares_of_the_lowest_empty_state_percent": {"Fe 3d": 91, "O 2p": 5, "the rest": 4}, "other_spins_edge_below_the_valence_band_top_eV": 0.99, "other_spins_edge_above_the_conduction_band_bottom_eV": 0.11, "top_and_bottom_have_opposite_spins": false}, "structure": {"cell": {"a": 8.419, "c": 8.431}, "sites": [["Mg", "1a", 0, 0, 0], ["Mg", "1c", 0.5, 0.5, 0], ["Mg", "2e", 0, 0.5, 0.5], ["Mg", "2f", 0, 0.5, 0], ["Mg", "4j", 0.25, 0.25, 0], ["Mg", "4k", 0.2493, 0.2493, 0.5], ["Mg", "8s", 0.25, 0, 0.25], ["Mg", "8t", 0.25, 0.5, 0.2495], ["Zn", "1b", 0, 0, 0.5], ["Fe", "1d", 0.5, 0.5, 0.5], ["O", "2g", 0, 0, 0.2471], ["O", "2h", 0.5, 0.5, 0.2434], ["O", "4i", 0, 0.5, 0.2497], ["O", "4l", 0.25, 0, 0], ["O", "4m", 0.2525, 0, 0.5], ["O", "4n", 0.2491, 0.5, 0], ["O", "4o", 0.2466, 0.5, 0.5], ["O", "8r", 0.25, 0.25, 0.2505]], "relaxed_in": "r²SCAN+U (U = 2.5 eV on Fe)", "starting_structure": "a calculated one from the Materials Project"}, "ground_state": {"method": "r²SCAN+U", "program": "our DFT code", "energy_above_hull_meV_per_atom": 5, "magnetic_order": "ferromagnetic", "kind_of_order_is_decided_in_this_method": false}, "notes_on_the_results": {"notes": ["The remaining notes are on the crystal's structure and ground state.", "The lowest calculated mixture of competing phases rests on the fitted energy of Fe, with which that metal's compounds are usually off by 0.1 eV for each of its atoms, and seldom by over 0.3. Alloys and other metal-rich compounds of Fe are left out in r²SCAN+U, and one of them might lower the mixture.", "The magnetic order is undecided, since the lowest states are too close to rank with confidence. The spins lie 8.4 Å or more apart and hardly couple, so they would be paramagnetic at all but the lowest temperatures.", "The electrons with a U may settle in several states, and this is the lowest that a search found in this cell."]}, "run_times": {"this_property": ["Our DFT code, r²SCAN+U single point with density of states (64 atoms, 3×3×3 k-mesh, 7×7×7 k-mesh for the density of states, spin-polarised): 4.4 min on 16 vCPUs (AMD EPYC)."]}}